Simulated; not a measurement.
{"formula": "V3Ni2Rh3", "space_group": "Immm", "property": "relaxed structure and formation energy", "method": {"name": "r²SCAN", "program": "dft", "known_error": "On magnetic metals in our tests, it missed measured formation enthalpies by 0.08 eV per atom and volumes by 2% on average. Its competing phases and elements may have used any of our builds. Put on one zero, their energies agreed within 0.13 meV per atom in nine of ten, but about one magnetic run in fifty ended in another state."}, "notes": ["A learned potential took the relaxation's first steps, and DFT finished it. No distortion of lower symmetry was looked for, except any that an order of spins or orbitals brings, so the crystal may be unstable against one.", "The hull is built from a list of measured and predicted phases of these elements, in the same method. Most of those were relaxed by a learned potential and then loosely by DFT, which in a few left the potential's cell as it was.", "In our tests the cohesive energies of 22 transition metals missed by 0.4 eV per atom on average, and a compound carries its elements' errors in proportion.", "The states at the Fermi level are averaged over about 0.1 eV.", "A label such as V1 counts that element's sites, in the structure's order.", "The formation energy is relative to bcc V, ferromagnetic fcc Ni and fcc Rh.", "Our list of phases has no other structure of this formula, so none was compared.", "r²SCAN can give a metal moments that are too large, or that the real one lacks, and can choose the wrong order."], "structure": {"cell": {"a": 3.555, "b": 3.739, "c": 15.322}, "sites": [["V", "2a", 0, 0, 0], ["V", "4j", 0.5, 0, 0.3645], ["Ni", "4i", 0, 0, 0.2516], ["Rh", "2c", 0.5, 0.5, 0], ["Rh", "4j", 0.5, 0, 0.1277]], "relaxed_in": "r²SCAN", "before_relaxation": {"source": "a calculated one from the Alexandria database", "space_group": "Immm", "cell": {"a": 3.652, "b": 3.731, "c": 15.277}, "sites": [["V", "2a", 0, 0, 0], ["V", "4j", 0.5, 0, 0.3697], ["Ni", "4i", 0, 0, 0.2509], ["Rh", "2c", 0.5, 0.5, 0], ["Rh", "4j", 0.5, 0, 0.1293]]}}, "values": {"formation_energy_eV_per_atom": -0.316, "energy_above_hull_meV_per_atom": 50, "cohesive_energy_eV_per_atom": 5.27, "band_gap_eV": 0.0, "states_at_fermi_level_per_eV_per_atom": 0.76, "unenhanced_sommerfeld_coefficient_mJ_per_K2_per_mol_of_atoms": 1.79, "density_g_per_cm3": 9.44, "volume_Å3_per_atom": 12.73, "magnetic_order": "antiferromagnetic", "kind_of_order_is_decided_in_this_method": true, "net_moment_μB_per_formula_unit": 0.0, "dimensions_of_bonding": 3, "is_polar": false, "nearest_neighbours_Å": {"V–Ni": 2.48, "V–Rh": 2.58}, "neighbours": {"V1": "8 Rh (4 at 2.58 and 4 at 2.64 Å) and 4 V at 2.79 Å [cuboctahedron]", "V2": "4 Ni (2 at 2.48 and 2 at 2.58 Å), 6 Rh (4 at 2.58 and 2 at 2.73 Å) and 2 V at 2.79 Å [cuboctahedron]", "Ni": "4 V (2 at 2.48 and 2 at 2.58 Å), 4 Ni at 2.58 Å and 4 Rh (2 at 2.60 and 2 at 2.63 Å) [cuboctahedron]", "Rh1": "8 V (4 at 2.58 and 4 at 2.73 Å) and 4 Rh at 2.71 Å [cuboctahedron]", "Rh2": "6 V (4 at 2.58 and 2 at 2.64 Å), 4 Ni (2 at 2.60 and 2 at 2.63 Å) and 2 Rh at 2.71 Å [cuboctahedron]"}, "lowest_mixture_of_other_formulas": [{"formula": "VRh", "space_group": "Cmmm", "share_of_atoms": 0.5, "formation_energy_eV_per_atom": -0.442, "structure_is_from": "the Materials Project"}, {"formula": "VNi3", "space_group": "I4/mmm", "share_of_atoms": 0.333, "formation_energy_eV_per_atom": -0.223, "structure_is_from": "the Materials Project"}, {"formula": "VRh3", "space_group": "P6_3/mmc", "share_of_atoms": 0.167, "formation_energy_eV_per_atom": -0.424, "structure_is_from": "the Materials Project"}], "energy_above_that_mixture_meV_per_atom": 50}, "notes_on_the_results": {"notes": ["The VRh₃ in the mixture lies 9 meV per atom below a measured form, which is in space group Pm-3m (COD 1523066)."]}, "run_times": {"relaxation_and_ground_state": ["The learned potential PET-OMat, first guess at the structure, which DFT may not use (8 atoms): 8 s on 4 vCPUs (Intel Xeon).", "r²SCAN single point, 8 runs (8 atoms): from 9 s (320 k-points, light settings) to 52 s (320 k-points, spin-polarised, light settings) on 4 vCPUs (Intel Xeon), summing to 3.6 min.", "r²SCAN single point, 11 runs (spin-polarised): from 9 s to 45 s (both of those: 16 atoms, 200 k-points, light settings) on 16 vCPUs, summing to 3.8 min.", "r²SCAN relaxation, 2 runs (spin-polarised): 18 s (8 atoms, 384 k-points, 7 steps) and 82 s (16 atoms, 512 k-points, 5 steps) on 16 vCPUs (Intel Xeon).", "r²SCAN single point with band energies (16 atoms, 512 k-points, bands at 212 k-points, spin-polarised): 73 s on 16 vCPUs (Intel Xeon).", "Together these used 2.0 vCPU-hours."]}}